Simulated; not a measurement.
{"formula": "Bi6Cu3S10I", "space_group": "Pnma", "property": "relaxed structure and ground state", "method": {"name": "revPBE", "program": "dft", "in_general": "The crystal is relaxed with density functional theory in a plane-wave PAW code, using revPBE, a GGA functional, with spin. DFT starts from a learned potential's guess (PET-MAD or PET-OMat) where that lies near the starting structure, and from the starting structure too where the guess goes far. A few collinear magnetic orders are tried wherever a moment survives, and the relaxation keeps the starting symmetry unless such an order lowers it. All this is at 0 K, for perfectly ordered crystals, without zero-point energy, spin–orbit coupling, a Hubbard U or long-range dispersion forces.", "caveats": ["Spin–orbit coupling, which is left out, may narrow or close this gap. In our tests on 266 insulators with bismuth, pooled over methods from PBE and r²SCAN to hybrids and G₀W₀, it took 0.45 eV off the gap in the median, and up to 1.7."]}, "values": {"volume_Å3_per_atom": 25.63, "density_g_per_cm3": 6.13, "formation_energy_eV_per_atom": -0.268, "band_gap_eV": 0.54, "least_direct_gap_eV": 0.54, "magnetic_order": "none"}, "structure": {"cell": {"a": 18.015, "b": 4.069, "c": 27.975}, "sites": [["Bi", "4c", 0.0144, 0.25, 0.1484], ["Bi", "4c", 0.1381, 0.25, 0.7432], ["Bi", "4c", 0.2388, 0.25, 0.3435], ["Bi", "4c", 0.3426, 0.25, 0.0742], ["Bi", "4c", 0.4034, 0.25, 0.5086], ["Bi", "4c", 0.4548, 0.25, 0.9386], ["Cu", "4c", 0.0489, 0.25, 0.3116], ["Cu", "4c", 0.3168, 0.25, 0.6148], ["Cu", "4c", 0.3434, 0.25, 0.7511], ["S", "4c", 0.0329, 0.25, 0.9482], ["S", "4c", 0.0806, 0.25, 0.512], ["S", "4c", 0.1315, 0.25, 0.0795], ["S", "4c", 0.1526, 0.25, 0.837], ["S", "4c", 0.1952, 0.25, 0.6326], ["S", "4c", 0.2381, 0.25, 0.2495], ["S", "4c", 0.3816, 0.25, 0.8297], ["S", "4c", 0.3998, 0.25, 0.6787], ["S", "4c", 0.4672, 0.25, 0.2519], ["S", "4c", 0.4796, 0.25, 0.1144], ["I", "4c", 0.2529, 0.25, 0.9558]], "relaxed_in": "revPBE", "starting_structure": "a measured one from the Crystallography Open Database", "before_relaxation": {"space_group": "Pnma", "cell": {"a": 17.476, "b": 4.008, "c": 27.391}, "sites": [["Bi", "4c", 0.0088, 0.25, 0.1457], ["Bi", "4c", 0.136, 0.25, 0.7421], ["Bi", "4c", 0.2433, 0.25, 0.345], ["Bi", "4c", 0.336, 0.25, 0.0738], ["Bi", "4c", 0.3998, 0.25, 0.5067], ["Bi", "4c", 0.4566, 0.25, 0.9375], ["Cu", "4c", 0.0509, 0.25, 0.3115], ["Cu", "4c", 0.3174, 0.25, 0.6191], ["Cu", "4c", 0.3503, 0.25, 0.7523], ["S", "4c", 0.0297, 0.25, 0.9464], ["S", "4c", 0.0836, 0.25, 0.5116], ["S", "4c", 0.1372, 0.25, 0.0764], ["S", "4c", 0.1425, 0.25, 0.8371], ["S", "4c", 0.1929, 0.25, 0.635], ["S", "4c", 0.24, 0.25, 0.2498], ["S", "4c", 0.3757, 0.25, 0.834], ["S", "4c", 0.4068, 0.25, 0.679], ["S", "4c", 0.4705, 0.25, 0.2522], ["S", "4c", 0.4746, 0.25, 0.1147], ["I", "4c", 0.2506, 0.25, 0.9546]]}}, "measured": ["Measured at an unlisted temperature: a = 17.476 Å, b = 4.008 Å and c = 27.391 Å (Liang et al., Journal of Solid State Chemistry, 2015; COD 1561613). The relaxed volume is 6.9% larger. In the measured cell, the relaxed fractional coordinates put every atom within 0.18 Å of its measured place."], "notes_on_the_results": {"notes": ["Relaxed Bi₆Cu₃S₁₀I: space group Pnma, 80 atoms in the primitive cell, 25.63 Å³ per atom, 6.13 g/cm³", "Neighbours: Bi1 has 4 S (2 at 2.69, 1 at 2.86 and 1 at 2.91 Å) [BiS₄, all to one side, with angles of 78, 82, 98 and 149°; 2 more S at 3.49 Å]. Bi2 has 6 S at 2.64 to 3.26 Å [BiS₆ octahedron, uneven bonds, angles 80 to 107°]. Bi3 has 5 S (1 at 2.63, 2 at 2.83 and 2 at 3.00 Å), 3 Cu (1 at 3.54 and 2 at 3.61 Å) and 2 I at 3.75 Å. Bi4 has 5 S (2 at 2.70, 1 at 2.71 and 2 at 3.01 Å), 1 I at 3.68 Å and 2 Cu at 3.70 Å. Bi5 has 5 S (1 at 2.63, 2 at 2.88 and 2 at 2.91 Å), 1 Cu at 3.36 Å and 2 I at 3.78 Å. Bi6 has 6 S (5 at 2.65 to 2.96 and 1 at 3.32 Å) and 1 I at 3.67 Å. Cu1 and Cu3 have 4 S at 2.27 to 2.51 Å [CuS₄, with angles of 95 to 136°]. Cu2 has 4 S (1 at 2.25, 1 at 2.33 and 2 at 2.45 Å) and 1 Bi at 3.36 Å [CuS₄, with angles of 94, 113 and 117°]. S1 has 3 Bi (1 at 2.63 and 2 at 2.88 Å). S2 has 5 Bi (1 at 2.65, 2 at 2.96 and 2 at 3.01 Å). S3 has 2 Cu at 2.45 Å (113° apart) and 3 Bi (1 at 2.86 and 2 at 2.91 Å). S4 has 3 Bi (1 at 2.64 and 2 at 2.83 Å). S5 has 1 Cu at 2.25 Å and 3 Bi (2 at 2.70 and 1 at 3.26 Å). S6 has 2 Cu at 2.51 Å and 3 Bi (1 at 2.63 and 2 at 3.02 Å). S7 has 3 Cu (1 at 2.30 and 2 at 2.44 Å) and 3 Bi (2 at 3.00 and 1 at 3.32 Å). S8 has 2 Cu at 2.27 and 2.33 Å (113° apart) and 2 Bi at 2.69 Å. S9 and S10 have 1 Cu at 2.31 to 2.42 Å and 3 Bi at 2.71 to 2.91 Å. I has 6 Bi at 3.67 to 3.78 Å. The shortest Cu–Cu distance is 3.28 Å.", "Formation energy: −0.268 eV per atom, from rhombohedral Bi (space group R-3m), fcc Cu (space group Fm-3m), orthorhombic S₈ (space group Fddd) and solid I₂ (space group Cmce).", "Magnetism: no moments survive from a start with parallel spins.", "Band gap (revPBE): 0.54 eV, direct, at Γ. Spin–orbit coupling, which is left out, may narrow or close this gap. In our tests on 266 insulators with bismuth, pooled over methods from PBE and r²SCAN to hybrids and G₀W₀, it took 0.45 eV off the gap in the median, and up to 1.7."]}, "run_times": {"this_calculation": ["The learned potential PET-MAD, first guess at the structure, which DFT may not use (80 atoms): 14 s on 4 vCPUs (AMD EPYC).", "revPBE single point, 2 runs (80 atoms): 74 s (48 k-points) and 2.3 min (8 k-points, spin-polarised) on 16 vCPUs.", "revPBE relaxation, 2 runs (80 atoms): 55 s (24 k-points, 2 steps) and 2.5 min (12 k-points, 11 steps) on 16 vCPUs (AMD EPYC).", "revPBE single point with band energies, 2 runs (80 atoms, 12 k-points): 57 s (bands at 4 k-points) and 87 s (bands at 36 k-points) on 16 vCPUs.", "Together these used 2.5 vCPU-hours."]}}